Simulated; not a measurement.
{"formula": "La2IrIn8", "space_group": "P4/mmm", "property": "electric field gradients and quadrupole couplings", "method": {"name": "r²SCAN", "program": "dft", "known_error": "In our tests on 74 crystals, 83 quadrupole couplings of various elements lay typically 10% from the measured ones, and within 25% four times in five, though small ones can be far off."}, "notes": ["Spin–orbit coupling is left out, which can move the gradients at and beside Ir and In. In our tests it moved some heavy elements' by next to nothing, and Bi's in Bi₂Se₃ by over half."], "caution": "Some of these results are doubtful; see the notes after them.", "values": {"sites": null}, "structure": {"cell": {"a": 4.727, "c": 12.422}, "sites": [["La", "2g", 0, 0, 0.3046], ["Ir", "1a", 0, 0, 0], ["In", "2e", 0, 0.5, 0.5], ["In", "2h", 0.5, 0.5, 0.305], ["In", "4i", 0, 0.5, 0.1181]], "relaxed_in": "r²SCAN", "starting_structure": "a measured one from the Crystallography Open Database"}, "ground_state": {"method": "r²SCAN", "program": "dft", "energy_above_hull_meV_per_atom": 2, "magnetic_order": "none"}, "notes_on_the_results": {"notes": ["The gradients are for atoms at rest. Vzz is the tensor's principal value of largest size, in 10²¹ V/m², and η its asymmetry. C_Q is the size of eQVzz/h, for ¹⁹¹Ir, which has spin 3/2 and Q = +816 mb (Stone, IAEA, INDC(NDS)-0833, 2021). A site's number counts its element's sites in the structure's order. None is given as a value, since a gradient at Ir didn't settle.", "The gradient at Ir didn't settle, since its Vzz of about −1.83 changes by 0.66 on a coarser mesh of k-points.", "Vzz at other sites: La +0.39, In1 +12.4, In2 +9.78, In3 +23.8.", "At another element's site that isn't called unsure, a coarser mesh of k-points may change the gradient by up to a quarter, or by 0.04 × 10²¹ V/m² where it is small."]}, "run_times": {"this_property": ["r²SCAN single point with electric field gradients (11 atoms, 726 k-points, 800 eV cutoff): 61 s on 16 vCPUs (AMD EPYC).", "r²SCAN single point with electric field gradients (11 atoms, 324 k-points, 800 eV cutoff): 43 s on 4 vCPUs (AMD EPYC).", "Together these used 19 vCPU-minutes."]}}